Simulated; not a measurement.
{"formula": "CrAsO4", "space_group": "Cmcm", "property": "effective masses", "method": {"name": "r²SCAN+U without spin–orbit coupling or phonons, as the bare bands' conductivity masses, averaged over each edge's carriers at 300 K", "program": "The DFT code and BoltzTraP2 26.3.1"}, "notes": ["A carrier's mass is the harmonic mean over directions.", "The distance to the next band is the least at one k-point, among the states within 0.1 eV of the edge.", "The masses are averaged over magnetic domains.", "The moments are held in their order, which a real crystal may have lost at 300 K. Another order, even of nearly the same energy, can halve or double a heavy mass.", "Values are capped at 50 mₑ. A heavier mass is only rough, and the interpolation's noise can make it far too light.", "These masses can depend strongly on the U, and with the same U two codes differed by a quarter in one of our tests. Real carriers in such a crystal may hop as small polarons, which are left out.", "The remaining notes are on the crystal's structure and ground state.", "In our tests on oxides, the gap in r²SCAN with a U missed measured ones by 0.5 eV on average, and was about as often too wide as too narrow.", "r²SCAN+U can choose the wrong magnetic order, or give one to a crystal that really has none."], "caution": "Some of these results are doubtful; see the notes after them.", "structure": {"cell": {"a": 5.389, "b": 8.073, "c": 6.136}, "sites": [["Cr", "4a", 0, 0, 0], ["As", "4c", 0, 0.3481, 0.25], ["O", "8f", 0, 0.24, 0.0204], ["O", "8g", 0.2451, 0.9794, 0.25]], "relaxed_in": "r²SCAN+U (U = 1 eV on Cr)", "starting_structure": "a calculated one from the Alexandria database"}, "values": {"electron_mass_mₑ": 1.0, "electron_masses_by_direction_mₑ": {"along a": 0.92, "along b": 1.1, "along c": 1.2}, "electron_density_of_states_mass_mₑ": 1.1, "effective_density_of_conduction_states_at_300_K_per_cm3": 2.7e+19, "distance_to_the_next_conduction_band_of_its_spin_eV": 0.02, "hole_mass_mₑ": 6.8, "hole_masses_by_direction_mₑ": {"along b": 3.5, "along a": 7.0, "along c": "over 50"}, "hole_density_of_states_mass_mₑ": 14, "effective_density_of_valence_states_at_300_K_per_cm3": 1.4e+21, "distance_to_the_next_valence_band_of_its_spin_eV": 0.0}, "ground_state": {"method": "r²SCAN+U", "program": "dft", "energy_above_hull_meV_per_atom": 21, "magnetic_order": "antiferromagnetic"}, "notes_on_the_results": {"notes": ["Holes: 3.50 mₑ along b, 6.98 along a and 91 along c, with a harmonic mean of 6.82. Their density-of-states mass, with all bands and valleys, is 14.5 mₑ. At the edge's own wavevector, the next band of its spin lies 0.02 eV lower. Among the states within 0.1 eV of the edge, that vertical distance falls to zero.", "The magnetic cell is twice as large as the crystal's primitive cell. That folds the bands, so the next band can be the same one, brought from another wavevector.", "The remaining notes are on the crystal's structure and ground state.", "The crystal lies 21 meV per atom above another structure of this formula, one from our own calculations in space group Pbcn."], "on_the_method": {"known_error": "We have no test on magnets or on bands as narrow as its holes', whose masses depend strongly on the functional and the U, and whose real carriers often hop as small polarons."}}, "run_times": {"this_property": ["r²SCAN+U single point with band energies, 5 runs (24 atoms, 144 k-points, spin-polarised): from 24 s (bands at 66 k-points) to 77 s (bands at 320 k-points) on 16 vCPUs (AMD EPYC), summing to 4.7 min.", "BoltzTraP2, band interpolation and Boltzmann transport (24 atoms, 10 bands, 575 irreducible k-points): 6 s on 4 vCPUs (AMD EPYC).", "Together these used 75 vCPU-minutes."]}}